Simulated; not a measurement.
{"formula": "Sc6Ni2Sn", "space_group": "Immm", "property": "electric field gradients and quadrupole couplings", "method": {"name": "r²SCAN", "program": "our DFT code", "known_error": "In our tests on 74 crystals, 83 quadrupole couplings of various elements lay typically 10% from the measured ones, and within 25% four times in five, though small ones can be far off."}, "notes": ["The gradients are for atoms at rest. Vzz is the tensor's principal value of largest size. A coupling is the size of eQVzz/h, for the isotope's tabulated quadrupole moment Q (Stone, IAEA, INDC(NDS)-0833, 2021). A site's number counts its element's sites in the structure's order.", "Spin–orbit coupling is left out, which can move the gradients at and beside Sn. In our tests it moved some heavy elements' by next to nothing, and Bi's in Bi₂Se₃ by over half."], "caution": "Some of these results are doubtful; see the notes after them.", "values": {"sites": {"Sc1": {"Vzz_1e21_V_per_m2": -1.71, "asymmetry": 0.41, "Vzz_axis": "at 90° to its shortest bond (to Ni)", "isotope": "45Sc", "quadrupole_coupling_size_MHz": 9.1, "highest_NQR_line_MHz": 1.92}, "Sc2": {"Vzz_1e21_V_per_m2": 0.53, "asymmetry": 0.41, "Vzz_axis": "along b", "isotope": "45Sc", "quadrupole_coupling_size_MHz": 2.82, "highest_NQR_line_MHz": 0.594}, "Sc3": {"Vzz_1e21_V_per_m2": -4.26, "asymmetry": 0.73, "Vzz_axis": "towards a neighbouring Ni", "isotope": "45Sc", "quadrupole_coupling_size_MHz": 22.6, "highest_NQR_line_MHz": 4.58}, "Ni1": {"Vzz_1e21_V_per_m2": 9.95, "asymmetry": 0.8, "isotope": "61Ni", "quadrupole_coupling_size_MHz": 39.0, "highest_NQR_line_MHz": 21.5}, "Ni2": {"Vzz_1e21_V_per_m2": -5.78, "asymmetry": 0.82, "isotope": "61Ni", "quadrupole_coupling_size_MHz": 22.6, "highest_NQR_line_MHz": 12.5}, "Sn1": {"Vzz_1e21_V_per_m2": 5.67, "asymmetry": 0.42}, "Sn2": {"Vzz_1e21_V_per_m2": 6.05, "asymmetry": 0.35}}}, "structure": {"cell": {"a": 8.808, "b": 8.937, "c": 9.377}, "sites": [["Sc", "8l", 0, 0.2852, 0.2303], ["Sc", "8m", 0.1998, 0, 0.1762], ["Sc", "8n", 0.2953, 0.3154, 0], ["Ni", "4g", 0, 0.1435, 0], ["Ni", "4i", 0, 0, 0.3687], ["Sn", "2b", 0, 0.5, 0.5], ["Sn", "2d", 0.5, 0, 0.5]], "relaxed_in": "r²SCAN", "starting_structure": "a calculated one from the Alexandria database"}, "ground_state": {"method": "r²SCAN", "program": "our DFT code", "energy_above_hull_meV_per_atom": 13, "magnetic_order": "none"}, "notes_on_the_results": {"notes": ["The gradient at Ni1 and Ni2 is less sure than the known error says. In our repeats of gradients over 0.3 × 10²¹ V/m² that passed our other checks, our DFT code's and VASP's sizes differed by over a quarter at 17 of 48 sites of Ni and 12 of 44 of Ir, against 4% of all others.", "At Ni1, Ni2, Sn1 and Sn2, a coarser mesh of k-points may change the gradient by up to a quarter, or by 0.04 × 10²¹ V/m² where it is small.", "Where the asymmetry is near 1, Vzz's sign and axis say little."]}, "run_times": {"this_property": ["Our DFT code, r²SCAN single point with electric field gradients, 2 runs (18 atoms): 19 s (256 k-points) and 21 s (500 k-points) on 16 vCPUs (AMD EPYC)."]}}